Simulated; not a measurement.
{"formula": "FeSnF6", "space_group": "P-1", "property": "phonon spectrum", "method": {"name": "harmonic phonons by finite displacements in r²SCAN+U", "program": "The DFT code for the forces and phonopy 4.13 for the interpolation, with our own scripts for the force constants and sums", "known_error": "In our tests of r²SCAN on magnetic insulators, mostly with a U, the highest optical frequency at Γ, without any longitudinal shift, was typically 1% from the measured one and at worst 35% (17 crystals), and the entropy, which lacks the spins' part, up to 22% too low (4)."}, "notes": ["The force constants are from frozen waves at 8 distinct wavevectors, on a superlattice that is at least 10 Å across.", "The LO–TO splitting is from Born charges and ε∞ found by perturbation theory with PBEsol+U, on the crystal as relaxed in PBEsol+U, with a U of 3.5 eV on Fe, so the longitudinal modes and the highest frequency are less sure than the rest.", "The optical frequencies at Γ are without the shift of the longitudinal modes.", "The sums over the modes are given whether or not the crystal survives to each temperature, and leave out anharmonicity, thermal expansion and the spins' part.", "An instability between the calculated wavevectors could be missed, as could a weak one to a uniform strain.", "The Debye temperature is that of a Debye spectrum with the same mean frequency, and can lie far from the usual one, which rests on the sound waves.", "Wavevectors q are in the reciprocal axes of the conventional cell.", "The values leave out spin–orbit coupling.", "The remaining notes are on the crystal's structure and ground state.", "In our tests on five chlorides and bromides, the gap in r²SCAN with a U was up to 1.5 eV too narrow. We have tested no fluoride, whose gap may be several eV too narrow.", "r²SCAN+U can choose the wrong magnetic order, or give one to a crystal that really has none.", "With a U, an order of the d orbitals can distort a crystal far more than it really does."], "caution": "Some of these results are doubtful; see the notes after them.", "structure": {"cell": {"a": 5.111, "b": 5.171, "c": 5.579, "alpha": 63.43, "beta": 63.11, "gamma": 60.94}, "sites": [["Fe", "1a", 0, 0, 0], ["Sn", "1h", 0.5, 0.5, 0.5], ["F", "2i", 0.1246, 0.3868, 0.7454], ["F", "2i", 0.2512, 0.8671, 0.2605], ["F", "2i", 0.3928, 0.7468, 0.7382]], "relaxed_in": "r²SCAN+U (U = 2.5 eV on Fe)", "starting_structure": "a calculated one from the Materials Project"}, "values": {"has_imaginary_modes": false, "highest_frequency_cm-1": 635, "optical_frequencies_at_gamma_cm-1": [84, 114, 141, 144, 178, 183, 190, 202, 202, 253, 256, 271, 300, 303, 316, 368, 468, 546, 555, 560, 604], "highest_longitudinal_frequency_at_gamma_cm-1": 635, "frequencies_at_zone_boundary_cm-1": {"q = (0, 1/2, 1/2)": [50, 61, 86, 109, 114, 140, 146, 159, 163, 177, 207, 209, 231, 252, 274, 318, 327, 355, 368, 547, 555, 555, 565, 590], "q = (1/2, 1/2, 0)": [52, 59, 86, 118, 123, 136, 152, 156, 165, 176, 210, 219, 230, 257, 275, 305, 335, 356, 436, 548, 552, 557, 561, 587], "q = (1/2, 0, 1/2)": [55, 57, 79, 124, 131, 141, 150, 159, 162, 180, 210, 214, 231, 254, 276, 306, 322, 365, 451, 548, 552, 555, 562, 581], "q = (0, 1/2, 0)": [55, 88, 89, 109, 112, 117, 154, 169, 180, 201, 219, 233, 236, 275, 277, 296, 298, 320, 475, 482, 486, 546, 603, 623], "q = (1/2, 0, 0)": [55, 86, 86, 107, 114, 121, 141, 171, 180, 205, 211, 230, 230, 272, 280, 293, 300, 323, 480, 486, 489, 546, 600, 622], "q = (0, 0, 1/2)": [60, 88, 96, 100, 117, 136, 164, 170, 184, 185, 219, 233, 240, 261, 278, 292, 299, 317, 472, 480, 487, 546, 605, 635], "q = (1/2, 1/2, 1/2)": [77, 88, 95, 104, 109, 114, 132, 176, 177, 205, 214, 225, 231, 269, 279, 299, 301, 323, 477, 485, 487, 547, 600, 623]}, "dispersion_cm-1": {"(ζ, 0, 0)": {"ζ = 0": [0, 0, 0, 84, 114, 143, 154, 178, 189, 193, 202, 214, 253, 256, 271, 303, 315, 338, 368, 468, 552, 558, 604, 624], "ζ = 1/8*": [24, 29, 33, 83, 113, 147, 158, 176, 181, 191, 201, 222, 253, 257, 271, 302, 312, 337, 380, 470, 548, 557, 603, 624], "ζ = 1/4*": [45, 55, 61, 84, 114, 146, 157, 165, 181, 191, 202, 232, 245, 261, 276, 298, 307, 333, 410, 477, 535, 553, 602, 623], "ζ = 3/8*": [54, 77, 79, 93, 119, 131, 146, 169, 181, 196, 212, 229, 237, 267, 281, 293, 302, 327, 447, 484, 514, 548, 601, 622], "ζ = 1/2": [55, 86, 86, 107, 114, 121, 141, 171, 180, 205, 211, 230, 230, 272, 280, 293, 300, 323, 480, 486, 489, 546, 600, 622]}, "(0, ζ, 0)": {"ζ = 0": [0, 0, 0, 84, 114, 141, 154, 178, 184, 199, 202, 214, 253, 256, 271, 302, 316, 340, 368, 468, 548, 558, 604, 626], "ζ = 1/8*": [25, 30, 34, 86, 114, 144, 157, 175, 181, 193, 204, 223, 252, 258, 270, 301, 313, 338, 378, 470, 544, 557, 603, 625], "ζ = 1/4*": [43, 58, 61, 90, 113, 146, 156, 164, 185, 189, 206, 237, 245, 264, 270, 298, 305, 333, 406, 476, 532, 553, 603, 624], "ζ = 3/8*": [53, 79, 82, 98, 113, 133, 152, 169, 180, 198, 214, 234, 243, 267, 279, 295, 300, 325, 442, 483, 510, 548, 603, 623], "ζ = 1/2": [55, 88, 89, 109, 112, 117, 154, 169, 180, 201, 219, 233, 236, 275, 277, 296, 298, 320, 475, 482, 486, 546, 603, 623]}, "(0, 0, ζ)": {"ζ = 0": [0, 0, 0, 84, 114, 141, 145, 182, 185, 190, 202, 250, 253, 256, 271, 302, 305, 325, 368, 468, 548, 558, 604, 635], "ζ = 1/8*": [22, 26, 38, 88, 114, 143, 146, 177, 186, 190, 206, 250, 254, 255, 270, 301, 303, 324, 379, 470, 543, 556, 604, 635], "ζ = 1/4*": [41, 52, 72, 94, 111, 149, 151, 165, 188, 190, 210, 245, 250, 262, 267, 297, 300, 322, 405, 477, 529, 552, 604, 635], "ζ = 3/8*": [55, 74, 98, 100, 105, 147, 158, 164, 187, 188, 216, 238, 243, 262, 274, 294, 299, 319, 440, 484, 507, 548, 605, 635], "ζ = 1/2": [60, 88, 96, 100, 117, 136, 164, 170, 184, 185, 219, 233, 240, 261, 278, 292, 299, 317, 472, 480, 487, 546, 605, 635]}}, "density_of_states": {"bin_width_cm-1": 40, "percent_of_modes": [1, 7, 12, 10, 12, 10, 10, 7, 6, 1, 1, 3, 4, 7, 5, 4]}, "mean_frequency_cm-1": 276, "mean_frequency_by_element_cm-1": {"Fe": 215, "Sn": 219, "F": 295}, "debye_temperature_of_the_mean_frequency_K": 529, "widest_gap_cm-1": 0, "zero_point_energy_meV_per_atom": 51.3, "vibrational_free_energy_meV_per_atom": {"50 K": 51, "100 K": 48, "200 K": 35, "298 K": 13, "600 K": -94, "1000 K": -293}, "vibrational_entropy_J_per_K_mol_atoms": {"50 K": 2.4, "100 K": 7.7, "200 K": 17.7, "298 K": 25.5, "600 K": 41.3, "1000 K": 53.6}, "isochoric_heat_capacity_J_per_K_mol_atoms": {"50 K": 4.6, "100 K": 10.9, "200 K": 17.9, "298 K": 20.9, "600 K": 23.8, "1000 K": 24.5}, "isochoric_specific_heat_at_298_K_J_per_g_K": 0.581, "mean_on_site_force_constant_N_per_m": {"Fe": 186, "Sn": 556, "F": 131}, "rms_displacement_along_one_axis_at_298_K_Å": null, "rms_displacement_along_one_axis_at_0_K_Å": null, "rms_displacement_by_axis_at_298_K_Å": null}, "ground_state": {"method": "r²SCAN+U", "program": "dft", "energy_above_hull_meV_per_atom": 0, "magnetic_order": "antiferromagnetic"}, "notes_on_the_results": {"notes": ["No mode is imaginary at the wavevectors that were calculated. Between them the interpolation dips to 13i cm⁻¹ in a few modes, which is probably its own error. Calculated directly at q = (1/6, 1/6, 0), where it gave 11i, the lowest mode is 24 cm⁻¹. The interpolation dips at q = (1/8, 1/8, 1/4) too, where there is no direct result.", "The zone's boundary is listed only where a wave doubles the cell. The softest mode there has 46% of its kinetic energy on Sn, 31% on F and 23% on Fe.", "The spectrum has no gap wider than 6 cm⁻¹.", "The displacements are unsettled and may be far off, and the sums at 50 to 200 K are less sure than the rest, since they rest on the longest waves, which the interpolation makes too soft.", "The forces are those of its calculated antiferromagnetic order at 0 K.", "Its d or f orbitals are ordered, and how its modes split depends on which of their states the search found.", "The dispersion's lines are in the reciprocal axes of the conventional cell, and run from Γ up to the wave that doubles the primitive cell. A point with * is interpolated, which is least sure for the lowest branches, and can make a real mode imaginary. At ζ = 0 the longitudinal modes have their shift for that direction. Here the interpolation may well make the lowest modes too soft.", "The remaining notes are on the crystal's structure and ground state.", "The crystal's relaxation began in space group R-3 with 8 atoms in the primitive cell, and didn't keep that symmetry."]}, "run_times": {"this_property": ["r²SCAN+U single point, 136 runs (spin-polarised): from 18 s (16 atoms, 108 k-points) to 5.0 min (96 atoms, 18 k-points) on 16 vCPUs, summing to 2.2 h.", "PBEsol+U single point, 4 runs (16 atoms, spin-polarised): from 7 s (24 k-points, light settings) to 20 s (48 k-points) on 4 vCPUs (AMD EPYC), summing to 51 s.", "PBEsol+U single point (16 atoms, 168 k-points, spin-polarised): 32 s on 16 vCPUs (Intel Xeon).", "PBEsol+U search for the lowest filling of the orbitals, 2 runs (16 atoms, 12 k-points, spin-polarised, light settings): 8 to 20 s each on 4 vCPUs (AMD EPYC).", "PBEsol+U relaxation (16 atoms, 48 k-points, spin-polarised, 9 steps): 17 s on 16 vCPUs (AMD EPYC).", "PBEsol+U single point with band energies, 2 runs (16 atoms, 168 k-points, spin-polarised): 15 s (bands at 15 k-points) and 20 s (bands at 154 k-points) on 16 vCPUs (AMD EPYC).", "PBEsol+U DFPT permittivity and Born charges with their ground state (16 atoms, 72 k-points, 288-point k-mesh for the field's response in a reduced basis, spin-polarised): 5.8 min on 16 vCPUs (AMD EPYC).", "phonopy, phonon spectrum and thermal properties from given force constants (8 atoms): 3 s on 4 vCPUs (AMD EPYC).", "phonopy, phonon density of states from given force constants (8 atoms): 2 s on 4 vCPUs (AMD EPYC).", "phonopy, phonon dispersion from given force constants (8 atoms): 2 s on 4 vCPUs (AMD EPYC).", "Together these used 37 vCPU-hours."]}}